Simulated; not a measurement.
{"formula": "YCu3V4O12", "space_group": "C2/m", "property": "Bader charges", "method": {"name": "r²SCAN+U (U = 1 eV on V), with Bader's analysis of the density", "program": "our DFT code", "known_error": "In our tests on over 100 crystals, our DFT code's and VASP's mean charges of an element differed by 0.01 e in the median, and by about 0.3 e at most, in perchlorates, where our DFT code's match a calculation with all the electrons."}, "notes": ["A Bader charge is not an oxidation state: in a salt it's usually smaller, and in an alloy it also counts how the atoms share the space.", "Our own script averages the atoms' charges, and gives any maximum of the density on a bond between two like atoms of a non-metal or metalloid to those atoms.", "Electrons between the atoms, as in an electride, count as an atom's unless the density has a maximum there.", "The remaining notes are on the crystal's structure and ground state.", "The crystal's structure is within 0.1 Å of space group Im-3.", "r²SCAN binds monovalent Cu in oxides too weakly against divalent Cu and the metal, by about 0.1 eV for each Cu atom in our test against measurement. So it makes Cu₂O unstable against CuO and Cu, though the real one is stable.", "r²SCAN+U can choose the wrong magnetic order, or give one to a crystal that really has none.", "With a U, an order of the d orbitals can distort a crystal far more than it really does."], "caution": "The crystal's structure or ground state is in some doubt; see the notes after the results.", "values": {"mean_charges_e": {"Y": 2.24, "Cu": 1.15, "V": 2.18, "O": -1.2}, "mean_basin_volumes_Å3": {"Y": 11.6, "Cu": 9.6, "V": 6.8, "O": 10.6}}, "structure": {"cell": {"a": 10.331, "b": 7.304, "c": 7.287, "beta": 134.69}, "sites": [["Y", "2a", 0, 0, 0], ["Cu", "2b", 0, 0.5, 0], ["Cu", "2c", 0, 0, 0.5], ["Cu", "2d", 0, 0.5, 0.5], ["V", "4e", 0.25, 0.25, 0], ["V", "4f", 0.25, 0.25, 0.5], ["O", "4i", 0.298, 0, 0.4789], ["O", "4i", 0.2995, 0, 0.1247], ["O", "8j", 0.0021, 0.1777, 0.2999], ["O", "8j", 0.178, 0.2964, 0.1725]], "relaxed_in": "r²SCAN+U (U = 1 eV on V)", "starting_structure": "a calculated one from the Materials Cloud three-dimensional crystals database, as copied in the data set Massive Atomic Diversity"}, "ground_state": {"method": "r²SCAN+U", "program": "our DFT code", "energy_above_hull_meV_per_atom": 41, "magnetic_order": "ferrimagnetic"}, "notes_on_the_results": {"notes": ["The remaining notes are on the crystal's structure and ground state.", "The crystal's relaxation began in space group Im-3 with 20 atoms in the primitive cell, and didn't keep that symmetry.", "The crystal comes out as a metal with its U, which suits insulators: a U favours moments, and an order of charges or orbitals that would open a gap can be missed."]}, "run_times": {"this_property": ["Our DFT code, r²SCAN+U single point with Bader charges (20 atoms, 500 k-points, spin-polarised): 1.8 min on 16 vCPUs (AMD EPYC)."]}}